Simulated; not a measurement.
{"formula": "PdPtBi6", "space_group": "C2/m", "property": "relaxed structure and formation energy", "method": {"name": "r²SCAN+rVV10", "program": "dft"}, "notes": ["A learned potential took the relaxation's first steps, and DFT finished it. No distortion of lower symmetry was looked for, except any that an order of spins or orbitals brings, so the crystal may be unstable against one.", "The hull is built from a list of measured and predicted phases of these elements, in the same method. Most of those were relaxed by a learned potential and then loosely by DFT, which in a few left the potential's cell as it was.", "In our tests the cohesive energies of 22 transition metals missed by 0.4 eV per atom on average, and a compound carries its elements' errors in proportion.", "Without spin–orbit coupling, which lowers free atoms of Tl, Pb, Bi and Po, the cohesive energy is too high.", "The states at the Fermi level are averaged over about 0.1 eV.", "A label such as Bi1 counts that element's sites, in the structure's order.", "The formation energy is relative to fcc Pd (ferromagnetic in r²SCAN+rVV10, unlike the real metal; the moments lower that metal by about 10 meV per Pd atom), fcc Pt and rhombohedral Bi.", "Our list of phases has no other structure of this formula, so none was compared."], "structure": {"cell": {"a": 13.892, "b": 9.832, "c": 9.841, "beta": 134.86}, "sites": [["Pd", "4e", 0.25, 0.25, 0], ["Pt", "4f", 0.25, 0.25, 0.5], ["Bi", "4i", 0.1596, 0, 0.8198], ["Bi", "4i", 0.1611, 0, 0.5072], ["Bi", "8j", 0.0002, 0.3428, 0.6608], ["Bi", "8j", 0.1571, 0.1607, 0.1575]], "relaxed_in": "r²SCAN+rVV10", "before_relaxation": {"source": "a calculated one from the Alexandria database", "space_group": "C2/m", "cell": {"a": 14.055, "b": 9.964, "c": 9.968, "beta": 134.83}, "sites": [["Pd", "4e", 0.25, 0.25, 0], ["Pt", "4f", 0.25, 0.25, 0.5], ["Bi", "4i", 0.1589, 0, 0.8201], ["Bi", "4i", 0.1602, 0, 0.5059], ["Bi", "8j", 0.0002, 0.3421, 0.6598], ["Bi", "8j", 0.1578, 0.1597, 0.1582]]}}, "values": {"formation_energy_eV_per_atom": -0.141, "energy_above_hull_meV_per_atom": 45, "cohesive_energy_eV_per_atom": 3.37, "band_gap_eV": 0.0, "states_at_fermi_level_per_eV_per_atom": 0.51, "unenhanced_sommerfeld_coefficient_mJ_per_K2_per_mol_of_atoms": 1.2, "density_g_per_cm3": 10.84, "volume_Å3_per_atom": 29.78, "magnetic_order": "none", "formation_energy_with_spin_orbit_eV_per_atom": -0.089, "band_gap_with_spin_orbit_eV": 0.0, "states_at_fermi_level_with_spin_orbit_per_eV_per_atom": 0.56, "dimensions_of_bonding": 3, "is_polar": false, "nearest_neighbours_Å": {"Pd–Bi": 2.76, "Pt–Bi": 2.77}, "neighbours": {"Pd": "6 Bi (2 at 2.76 and 4 at 2.77 Å) [octahedron, angles 84 to 96°]", "Pt": "6 Bi at 2.77 Å [octahedron, angles 85 to 95°]", "Bi1": "2 Pd at 2.76 Å (126° apart) and 2 Bi at 3.09 and 3.16 Å", "Bi2": "2 Pt at 2.77 Å (125° apart) and 2 Bi at 3.09 and 3.16 Å", "Bi3": "1 Pt at 2.77 Å, 1 Pd at 2.77 Å and 2 Bi at 3.09 and 3.16 Å", "Bi4": "1 Pd at 2.77 Å, 1 Pt at 2.77 Å and 2 Bi at 3.09 and 3.16 Å"}, "lowest_mixture_of_other_formulas": [{"formula": "PdBi2", "space_group": "Fm-3m", "share_of_atoms": 0.375, "formation_energy_eV_per_atom": -0.222, "structure_is_from": "Alexandria"}, {"formula": "PtBi2", "space_group": "Pbca", "share_of_atoms": 0.375, "formation_energy_eV_per_atom": -0.274, "structure_is_from": "the Materials Project"}, {"formula": "Bi", "share_of_atoms": 0.25}], "energy_above_that_mixture_meV_per_atom": 45}, "notes_on_the_results": {"notes": ["The values with spin–orbit coupling rest on a further run, with no atom moved. All the others leave it out. In our tests on four compounds of Pb, formation energies lay 0.12 eV per atom below measured enthalpies on average without the coupling, and 0.03 below with it. The coupling's change in the states at the Fermi level is only rough, above all near a band's edge, since its tetrahedra aren't corrected for the bands' curvature.", "The PdBi₂ in the mixture lies 8 meV per atom below a measured form, which is in space group C2/m (COD 9012855).", "No moments survive from a start with parallel spins."], "on_the_method": {"known_error": "On compounds with a large volume per atom in our tests, it missed measured formation enthalpies by 0.06 eV per atom and volumes by 1.7% on average. Its competing phases and elements may have used any of our builds. Put on one zero, their energies agreed within 0.13 meV per atom in nine of ten, but about one magnetic run in fifty ended in another state."}}, "run_times": {"relaxation_and_ground_state": ["The learned potential PET-MAD, first guess at the structure, which DFT may not use (16 atoms): 14 s on 4 vCPUs (AMD EPYC).", "r²SCAN+rVV10 single point, 4 runs (16 atoms): from 6 s (4×4×4 k-mesh, light settings) to 23 s (4×4×4 k-mesh, spin-polarised, light settings) on 16 vCPUs, summing to 56 s.", "r²SCAN+rVV10 relaxation (16 atoms, 105 k-points, 4 steps): 32 s on 16 vCPUs (Intel Xeon).", "r²SCAN+rVV10 single point with band energies (16 atoms, 105 k-points, bands at 171 k-points): 42 s on 16 vCPUs (Intel Xeon).", "r²SCAN+rVV10 single point with density of states (16 atoms, 45 k-points, 360-point k-mesh for the density of states): 19 s on 16 vCPUs (Intel Xeon).", "r²SCAN+rVV10+SOC single point with density of states (16 atoms, 45 k-points, 360-point k-mesh for the density of states): 93 s on 16 vCPUs (Intel Xeon).", "Together these used 65 vCPU-minutes."]}}